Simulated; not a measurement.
{"formula": "Zr5Pb3O", "space_group": "P6_3/mcm", "property": "shifts of the vibrations at Γ with pressure", "method": {"name": "harmonic modes at Γ, from force constants by perturbation theory in r²SCAN, in cells with 2% less and more volume, with the shape and atoms relaxed", "program": "The DFT code, with our own scripts for the modes and their slopes", "known_error": "In our only test on a metal, Sb, the slope was nearly twice the measured one, while in 14 insulators without moments, half of 62 measured slopes, all under 10 cm⁻¹ per GPa, were met within 0.4."}, "notes": ["A Grüneisen parameter is −d ln ν/d ln V, and a slope is that times the frequency over the bulk modulus, both at zero pressure and 0 K.", "In our tests, two codes' Grüneisen parameters differed by up to 0.15 for lines above 170 cm⁻¹, and mostly by up to 0.4 for those from 90 to 150, and none under 90 was compared. For a line near 90 cm⁻¹ that pressure softens fast, they were −5.9 and −4.4.", "In our tests on 20 non-magnetic metals in r²SCAN, 1.5 times the k-points along each axis changed the highest line's Grüneisen parameter by 3% or less in 18, and by 10 and 14% in the other two.", "The k-points can move a metal's low modes far: in our tests a denser mesh raised one by half in one metal, and made a large imaginary one real in another.", "The vibrations are calculated without spin–orbit coupling, which can shift them with such heavy atoms."], "caution": "Some of these results are doubtful; see the notes after them.", "structure": {"cell": {"a": 8.554, "c": 5.826}, "sites": [["Zr", "4d", "1/3", "2/3", 0], ["Zr", "6g", 0.2262, 0, 0.25], ["Pb", "6g", 0.5989, 0, 0.25], ["O", "2b", 0, 0, 0]], "relaxed_in": "r²SCAN", "starting_structure": "a calculated one from the Open Quantum Materials Database"}, "values": {"highest_mode_slope_cm-1_per_GPa": 6.8, "highest_mode_gruneisen_parameter": 2.4, "least_gruneisen_parameter_of_modes_from_50_cm-1": 1.2, "modes": [{"frequency_cm-1": 59, "symmetry": "E1g", "allowed_in": "Raman", "gruneisen_parameter": 4.1, "slope_cm-1_per_GPa": 2.0, "kinetic_energy_and_motion": "Zr 56%, Pb 44%"}, {"frequency_cm-1": 63, "symmetry": "E2g", "allowed_in": "Raman", "gruneisen_parameter": 2.3, "slope_cm-1_per_GPa": 1.2, "kinetic_energy_and_motion": "Pb 63%, Zr 37%"}, {"frequency_cm-1": 63, "symmetry": "E2u", "allowed_in": "neither Raman nor infrared", "gruneisen_parameter": 3.1, "slope_cm-1_per_GPa": 1.7, "kinetic_energy_and_motion": "Pb 73%, Zr 26%"}, {"frequency_cm-1": 73, "symmetry": "E1u", "allowed_in": "infrared", "gruneisen_parameter": 2.3, "slope_cm-1_per_GPa": 1.4, "kinetic_energy_and_motion": "Pb 52%, Zr 46%"}, {"frequency_cm-1": 91, "symmetry": "B1u", "allowed_in": "neither Raman nor infrared", "gruneisen_parameter": 1.3, "slope_cm-1_per_GPa": 1.0, "kinetic_energy_and_motion": "Pb 83%, Zr 17%"}, {"frequency_cm-1": 91, "symmetry": "A2g", "allowed_in": "neither Raman nor infrared", "gruneisen_parameter": 1.2, "slope_cm-1_per_GPa": 0.9, "kinetic_energy_and_motion": "Pb 77%, Zr 23%"}, {"frequency_cm-1": 100, "symmetry": "A2u", "allowed_in": "infrared", "gruneisen_parameter": 2.8, "slope_cm-1_per_GPa": 2.3, "kinetic_energy_and_motion": "Zr 74%, Pb 23%"}, {"frequency_cm-1": 105, "symmetry": "E1g", "allowed_in": "Raman", "gruneisen_parameter": 3.1, "slope_cm-1_per_GPa": 2.8, "kinetic_energy_and_motion": "Zr 61%, Pb 39%"}, {"frequency_cm-1": 106, "symmetry": "B2g", "allowed_in": "neither Raman nor infrared", "gruneisen_parameter": 1.4, "slope_cm-1_per_GPa": 1.2, "kinetic_energy_and_motion": "Pb 85%, Zr 15%"}, {"frequency_cm-1": 108, "symmetry": "A1g", "allowed_in": "Raman", "gruneisen_parameter": 1.3, "slope_cm-1_per_GPa": 1.2, "kinetic_energy_and_motion": "Pb 90%"}, {"frequency_cm-1": 113, "symmetry": "E2g", "allowed_in": "Raman", "gruneisen_parameter": 2.3, "slope_cm-1_per_GPa": 2.2, "kinetic_energy_and_motion": "Zr 62%, Pb 38%"}, {"frequency_cm-1": 113, "symmetry": "B2u", "allowed_in": "neither Raman nor infrared", "gruneisen_parameter": 1.6, "slope_cm-1_per_GPa": 1.6, "kinetic_energy_and_motion": "Pb 78%, Zr 22%"}, {"frequency_cm-1": 121, "symmetry": "E1u", "allowed_in": "infrared", "gruneisen_parameter": 2.4, "slope_cm-1_per_GPa": 2.5, "kinetic_energy_and_motion": "Zr 62%, Pb 37%"}, {"frequency_cm-1": 122, "symmetry": "E2g", "allowed_in": "Raman", "gruneisen_parameter": 2.0, "slope_cm-1_per_GPa": 2.1, "kinetic_energy_and_motion": "Pb 64%, Zr 36%"}, {"frequency_cm-1": 127, "symmetry": "E2u", "allowed_in": "neither Raman nor infrared", "gruneisen_parameter": 3.3, "slope_cm-1_per_GPa": 3.6, "kinetic_energy_and_motion": "Zr 70%, Pb 26%"}, {"frequency_cm-1": 140, "symmetry": "B1g", "allowed_in": "neither Raman nor infrared", "gruneisen_parameter": 1.7, "slope_cm-1_per_GPa": 2.0, "kinetic_energy_and_motion": "Zr 100%"}, {"frequency_cm-1": 143, "symmetry": "A2u", "allowed_in": "infrared", "gruneisen_parameter": 2.0, "slope_cm-1_per_GPa": 2.4, "kinetic_energy_and_motion": "Zr 76%, Pb 19%"}, {"frequency_cm-1": 151, "symmetry": "A1g", "allowed_in": "Raman", "gruneisen_parameter": 2.2, "slope_cm-1_per_GPa": 2.8, "kinetic_energy_and_motion": "Zr 90%"}, {"frequency_cm-1": 153, "symmetry": "B2g", "allowed_in": "neither Raman nor infrared", "gruneisen_parameter": 2.1, "slope_cm-1_per_GPa": 2.7, "kinetic_energy_and_motion": "Zr 85%, Pb 15%"}, {"frequency_cm-1": 162, "symmetry": "B1u", "allowed_in": "neither Raman nor infrared", "gruneisen_parameter": 2.0, "slope_cm-1_per_GPa": 2.8, "kinetic_energy_and_motion": "Zr 84%, Pb 16%"}, {"frequency_cm-1": 170, "symmetry": "E2u", "allowed_in": "neither Raman nor infrared", "gruneisen_parameter": 2.54, "slope_cm-1_per_GPa": 3.6, "kinetic_energy_and_motion": "Zr 70%, O 30%"}, {"frequency_cm-1": 181, "symmetry": "E2g", "allowed_in": "Raman", "gruneisen_parameter": 1.91, "slope_cm-1_per_GPa": 2.9, "kinetic_energy_and_motion": "Zr 80%, Pb 20%"}, {"frequency_cm-1": 186, "symmetry": "B2u", "allowed_in": "neither Raman nor infrared", "gruneisen_parameter": 1.85, "slope_cm-1_per_GPa": 2.9, "kinetic_energy_and_motion": "Zr 78%, Pb 22%"}, {"frequency_cm-1": 188, "symmetry": "E1u", "allowed_in": "infrared", "gruneisen_parameter": 1.81, "slope_cm-1_per_GPa": 2.9, "kinetic_energy_and_motion": "Zr 76%, Pb 20%"}, {"frequency_cm-1": 190, "symmetry": "A2g", "allowed_in": "neither Raman nor infrared", "gruneisen_parameter": 1.54, "slope_cm-1_per_GPa": 2.5, "kinetic_energy_and_motion": "Zr 84%, Pb 16%"}, {"frequency_cm-1": 193, "symmetry": "E1g", "allowed_in": "Raman", "gruneisen_parameter": 1.7, "slope_cm-1_per_GPa": 2.8, "kinetic_energy_and_motion": "Zr 84%, Pb 16%"}, {"frequency_cm-1": 196, "symmetry": "E2g", "allowed_in": "Raman", "gruneisen_parameter": 1.82, "slope_cm-1_per_GPa": 3.0, "kinetic_energy_and_motion": "Zr 85%, Pb 15%"}, {"frequency_cm-1": 202, "symmetry": "E1u", "allowed_in": "infrared", "gruneisen_parameter": 1.78, "slope_cm-1_per_GPa": 3.0, "kinetic_energy_and_motion": "Zr 66%, Pb 34%"}, {"frequency_cm-1": 202, "symmetry": "A2u", "allowed_in": "infrared", "gruneisen_parameter": 1.84, "slope_cm-1_per_GPa": 3.1, "kinetic_energy_and_motion": "O 92%; stretches Zr–O"}, {"frequency_cm-1": 224, "symmetry": "E2u", "allowed_in": "neither Raman nor infrared", "gruneisen_parameter": 2.0, "slope_cm-1_per_GPa": 3.8, "kinetic_energy_and_motion": "O 65%, Zr 35%; stretches Zr–O"}, {"frequency_cm-1": 262, "symmetry": "B1u", "allowed_in": "neither Raman nor infrared", "gruneisen_parameter": 1.41, "slope_cm-1_per_GPa": 3.1, "kinetic_energy_and_motion": "Zr 99%"}, {"frequency_cm-1": 267, "symmetry": "A2g", "allowed_in": "neither Raman nor infrared", "gruneisen_parameter": 1.62, "slope_cm-1_per_GPa": 3.6, "kinetic_energy_and_motion": "Zr 93%"}, {"frequency_cm-1": 280, "symmetry": "E1u", "allowed_in": "infrared", "gruneisen_parameter": 1.5, "slope_cm-1_per_GPa": 3.5, "kinetic_energy_and_motion": "O 92%; stretches Zr–O"}, {"frequency_cm-1": 335, "symmetry": "B1u", "allowed_in": "neither Raman nor infrared", "gruneisen_parameter": 2.4, "slope_cm-1_per_GPa": 6.8, "kinetic_energy_and_motion": "O 100%; stretches Zr–O"}], "bulk_modulus_GPa": 118, "percent_change_of_axes_for_1_percent_of_volume": {"a": 0.32, "c": 0.36}}, "ground_state": {"method": "r²SCAN", "program": "dft", "energy_above_hull_meV_per_atom": 39, "magnetic_order": "none"}, "notes_on_the_results": {"notes": ["If it's really a metal, free electrons largely hide the infrared lines.", "A separate calculation of its harmonic spectrum, by frozen waves, found no imaginary mode at its own wavevectors."]}, "run_times": {"this_property": ["r²SCAN relaxation in a fixed cell, 5 runs (18 atoms, 324 k-points): from 9 s (1 step) to 36 s (4 steps) on 16 vCPUs, summing to 86 s.", "r²SCAN DFPT Γ-point phonons with their ground state, 3 runs (18 atoms, 324 k-points): 24 to 59 min each on 16 vCPUs, summing to 2.1 h.", "Together these used 35 vCPU-hours."]}}